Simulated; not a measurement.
{"series": "Core levels after adsorption of the compounds SiX4 on hydroxylated wurtzite ZnO(0001), with 5.6 bridging OH per nm²", "what_changes": "the ligands", "about": "These values are gathered from the members' own records, and the series may have further members that aren't given here. A pair of members is compared in the methods that have both. The methods disagree on it if two put it in opposite orders, each by more than any stated margin, and it's otherwise too close to tell if one is within that margin. Signs are counted likewise. A percentage is null where the mean size is within the margin. Agreement between methods doesn't show that they're right.", "quantities": [{"quantity": "Si 2p3/2 binding energy from the clean face's vacuum level, in eV", "methods_and_checks": ["Plane-wave PAW DFT in VASP 6.6.1, as the difference of total energies with and without a core hole, corrected on a surface for the hole's periodic images. Each functional takes the same structure, which r²SCAN+rVV10 in our DFT code relaxed, mostly from a learned potential's proposal. Each element's binding energies are tied to one measured line, so the functionals' agreement on their size shows little, and it's their changes between members that test them. The runs have a frozen core, and on our test molecules r²SCAN's 2p shifts of Al, Si, P and S were on average 6 to 7% larger than all-electron PySCF's, by up to 0.6 eV, and some metals' were off by as large a share or more. A small shift whose initial- and final-state parts nearly cancel can be off by a larger one. A member with unlike atoms of an element gives the sort that its note names. Unless the quantity names an element, that atom can be of another element from one member to the next, as the one that binds comes first. Outside metals each face has its own zero, its vacuum level, so a change of binding energy between faces includes that of their potentials, and spectra wouldn't show it as it stands. Members can differ in their site and coverage, and their own records have the known errors."], "members": [{"member": "SiH4", "note": "2p3/2 of Si in SiH4, bonded to 4 H, and to O of the surface; its own record has a doubt; its sort is unchecked against measurements", "r²SCAN": 104.25, "HSE06": 104.35, "PBEsol": 104.14}, {"member": "SiF4", "note": "2p3/2 of Si in SiF4, bonded to 4 F, and to O of the surface; its own record has a doubt; its sort is unchecked against measurements", "r²SCAN": 107.26, "HSE06": 107.33, "PBEsol": 106.9}], "agreement": {"margin": 0.1, "all methods": {"on_each_member's_sign": {"agree": 2, "disagree": 0}, "on_each_pair's_order": {"agree": 1, "disagree": 0}}, "HSE06 against r²SCAN": {"on_each_member's_sign": {"agree": 2, "disagree": 0}, "on_each_pair's_order": {"agree": 1, "disagree": 0}, "mean_difference": 0.085, "mean_absolute_difference_as_percent_of_the_mean_size": 0.1, "mean_absolute_difference_in_changes_between_members_as_percent_of_their_mean_size": 1.0}, "PBEsol against r²SCAN": {"on_each_member's_sign": {"agree": 2, "disagree": 0}, "on_each_pair's_order": {"agree": 1, "disagree": 0}, "mean_difference": -0.235, "mean_absolute_difference_as_percent_of_the_mean_size": 0.2, "mean_absolute_difference_in_changes_between_members_as_percent_of_their_mean_size": 8.3}}}, {"quantity": "shift of the named atom's line from the free molecule's, in eV", "methods_and_checks": ["Plane-wave PAW DFT in VASP 6.6.1, as the difference of total energies with and without a core hole, corrected on a surface for the hole's periodic images. Each functional takes the same structure, which r²SCAN+rVV10 in our DFT code relaxed, mostly from a learned potential's proposal. Each element's binding energies are tied to one measured line, so the functionals' agreement on their size shows little, and it's their changes between members that test them. The runs have a frozen core, and on our test molecules r²SCAN's 2p shifts of Al, Si, P and S were on average 6 to 7% larger than all-electron PySCF's, by up to 0.6 eV, and some metals' were off by as large a share or more. A small shift whose initial- and final-state parts nearly cancel can be off by a larger one. A member with unlike atoms of an element gives the sort that its note names. Unless the quantity names an element, that atom can be of another element from one member to the next, as the one that binds comes first. Outside metals each face has its own zero, its vacuum level, so a change of binding energy between faces includes that of their potentials, and spectra wouldn't show it as it stands. Members can differ in their site and coverage, and their own records have the known errors."], "members": [{"member": "SiH4", "note": "2p3/2 of Si in SiH4, bonded to 4 H, and to O of the surface; counted from free SiH4's Si bonded to 4 H; its own record has a doubt; its sort is unchecked against measurements", "r²SCAN": -2.85, "HSE06": -2.75, "PBEsol": -2.96}, {"member": "SiF4", "note": "2p3/2 of Si in SiF4, bonded to 4 F, and to O of the surface; counted from free SiF4's Si bonded to 4 F; its own record has a doubt; its sort is unchecked against measurements", "r²SCAN": -4.61, "HSE06": -4.65, "PBEsol": -4.7}], "agreement": {"margin": 0.1, "all methods": {"on_each_member's_sign": {"agree": 2, "disagree": 0}, "on_each_pair's_order": {"agree": 1, "disagree": 0}}, "HSE06 against r²SCAN": {"on_each_member's_sign": {"agree": 2, "disagree": 0}, "on_each_pair's_order": {"agree": 1, "disagree": 0}, "mean_difference": 0.03, "mean_absolute_difference_as_percent_of_the_mean_size": 1.9, "mean_absolute_difference_in_changes_between_members_as_percent_of_their_mean_size": 8.0}, "PBEsol against r²SCAN": {"on_each_member's_sign": {"agree": 2, "disagree": 0}, "on_each_pair's_order": {"agree": 1, "disagree": 0}, "mean_difference": -0.1, "mean_absolute_difference_as_percent_of_the_mean_size": 2.7, "mean_absolute_difference_in_changes_between_members_as_percent_of_their_mean_size": 1.1}}}, {"quantity": "shift from the substrate's own line, of a surface atom that the species has changed, in eV", "methods_and_checks": ["Plane-wave PAW DFT in VASP 6.6.1, as the difference of total energies with and without a core hole, corrected on a surface for the hole's periodic images. Each functional takes the same structure, which r²SCAN+rVV10 in our DFT code relaxed, mostly from a learned potential's proposal. Each element's binding energies are tied to one measured line, so the functionals' agreement on their size shows little, and it's their changes between members that test them. The runs have a frozen core, and on our test molecules r²SCAN's 2p shifts of Al, Si, P and S were on average 6 to 7% larger than all-electron PySCF's, by up to 0.6 eV, and some metals' were off by as large a share or more. A small shift whose initial- and final-state parts nearly cancel can be off by a larger one. A member with unlike atoms of an element gives the sort that its note names. Unless the quantity names an element, that atom can be of another element from one member to the next, as the one that binds comes first. Outside metals each face has its own zero, its vacuum level, so a change of binding energy between faces includes that of their potentials, and spectra wouldn't show it as it stands. Members can differ in their site and coverage, and their own records have the known errors."], "members": [{"member": "SiH4", "note": "1s of surface O bonded to H and Zn, and to Si of the species; its own record has a doubt; its sort is unchecked against measurements. Its polar slab has a field that, by a PBEsol test of one ending, lowers the top's lines against the substrate's own by roughly 0.2 eV, which can be most of a shift.", "r²SCAN": 1.81, "HSE06": 1.92, "PBEsol": 1.6}, {"member": "SiF4", "note": "1s of surface O bonded to H and Zn, and to Si of the species; its own record has a doubt; its sort is unchecked against measurements. Its polar slab has a field that, by a PBEsol test of one ending, lowers the top's lines against the substrate's own by roughly 0.2 eV, which can be most of a shift.", "r²SCAN": 2.25, "HSE06": 2.39, "PBEsol": 1.96}], "agreement": {"margin": 0.1, "all methods": {"on_each_member's_sign": {"agree": 2, "disagree": 0}, "on_each_pair's_order": {"agree": 1, "disagree": 0}}, "HSE06 against r²SCAN": {"on_each_member's_sign": {"agree": 2, "disagree": 0}, "on_each_pair's_order": {"agree": 1, "disagree": 0}, "mean_difference": 0.125, "mean_absolute_difference_as_percent_of_the_mean_size": 6.2, "mean_absolute_difference_in_changes_between_members_as_percent_of_their_mean_size": 6.8}, "PBEsol against r²SCAN": {"on_each_member's_sign": {"agree": 2, "disagree": 0}, "on_each_pair's_order": {"agree": 1, "disagree": 0}, "mean_difference": -0.25, "mean_absolute_difference_as_percent_of_the_mean_size": 12.3, "mean_absolute_difference_in_changes_between_members_as_percent_of_their_mean_size": 18.2}}}]}